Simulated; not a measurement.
{"formula": "Cs2HgPdF6", "space_group": "I4/mmm", "property": "effective masses", "method": {"name": "r²SCAN without spin–orbit coupling or phonons, as the bare bands' conductivity masses, averaged over each edge's carriers at 300 K", "program": "The DFT code and BoltzTraP2 26.3.1"}, "notes": ["A carrier's mass is the harmonic mean over directions.", "The distance to the next band is the least at one k-point, among the states within 0.1 eV of the edge.", "Coordinates of k are in the reciprocal axes of the conventional cell.", "The remaining notes are on the crystal's structure and ground state.", "In our tests on compounds of Rh, Ir, Pd, Pt or Au with oxygen or a halogen, the gap in r²SCAN was typically 30 to 50% narrower than HSE06's, which may itself be too wide."], "caution": "Some of these results are doubtful; see the notes after them.", "structure": {"cell": {"a": 6.319, "c": 9.69}, "sites": [["Cs", "4d", 0, 0.5, 0.25], ["Hg", "2a", 0, 0, 0], ["Pd", "2b", 0, 0, 0.5], ["F", "4e", 0, 0, 0.2108], ["F", "8h", 0.2778, 0.2778, 0]], "relaxed_in": "r²SCAN", "starting_structure": "a calculated one from the Open Quantum Materials Database"}, "values": {"electron_mass_mₑ": 1.8, "electron_masses_by_direction_mₑ": {"in the ab plane": 1.7, "along c": 1.9}, "electron_density_of_states_mass_mₑ": 2.6, "effective_density_of_conduction_states_at_300_K_per_cm3": 1.1e+20, "conduction_bottom_at": "zone-boundary point k = (0.5, 0.5, 0.5)", "distance_to_the_next_conduction_band_eV": 1.96, "hole_mass_mₑ": 3.8, "hole_masses_by_direction_mₑ": {"in the ab plane": 4.4, "along c": 3.0}, "hole_density_of_states_mass_mₑ": 4.7, "effective_density_of_valence_states_at_300_K_per_cm3": 2.6e+20, "valence_top_at": "Γ", "distance_to_the_next_valence_band_eV": 0.46}, "ground_state": {"method": "r²SCAN", "program": "dft", "energy_above_hull_meV_per_atom": 12, "magnetic_order": "none"}, "notes_on_the_results": {"notes": ["The gap of these bands, 1.39 eV, is well under HSE06's with spin–orbit coupling, 2.93, so their edges may be other states than the real ones, or have other shapes."], "on_the_method": {"known_error": "We have no test on bands as narrow as its holes', whose masses depend strongly on the functional, and whose real carriers often hop as small polarons."}}, "run_times": {"this_property": ["r²SCAN single point with band energies, 2 runs (10 atoms, 75 k-points): 16 s (bands at 48 k-points) and 17 s (bands at 40 k-points) on 4 vCPUs (Intel Xeon).", "r²SCAN single point with band energies, 3 runs (10 atoms, 75 k-points): from 6 s to 18 s (both of those: bands at 320 k-points) on 16 vCPUs, summing to 31 s.", "BoltzTraP2, band interpolation and Boltzmann transport (10 atoms, 2 bands, 254 irreducible k-points): 4 s on 4 vCPUs (Intel Xeon).", "Together these used 11 vCPU-minutes."]}}